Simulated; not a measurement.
{"material": "amorphous Zn₀.₆Dy₀.₄O₀.₈₇N₀.₂₂ on Ge", "family": "amorphous insulators on silicon, germanium and other cubic channels", "design": {"channel": "Ge", "host": "Zn", "guest": "Dy", "share": 0.4, "nitrogen": 0.2}, "what": "one periodic stack of amorphous Zn₀.₆Dy₀.₄O₀.₈₇N₀.₂₂ and Ge(001), with two interfaces", "formula": "Dy28Zn42Ge88N18O73", "method": "A stack is periodic, with two abrupt interfaces on Ge(001), and has no native oxide, interlayer, hydrogen or fixed charge. The insulator has just enough extra anions to take the electrons of the faces' cut bonds. The insulator was melted and quenched between the faces by the learned potential PET-MAD, with every mass set to 25 u, under restraints that keep the channel whole, its back bonds free of anions, the anions apart and the film unpolarised. Then r²SCAN relaxed it for up to about eight steps at one k-point, with the channel's inner planes held, and lined up the two sides by the potentials at their atoms. The insulator's edges are medians over 6 cells of the glass alone, which PET-MAD quenched and r²SCAN relaxed. They are from PBE0 with 1/ε∞ of exact exchange, in one snapshot of PET-MAD's zero-point and 300 K vibrations. The channel's edges are HSE06's at r²SCAN's lattice, with the valence edge raised as spin–orbit coupling raises r²SCAN's. The code is our DFT code, but for the channel's lattice and spin–orbit shift and the glass's ε∞, which are VASP's.", "check_against_measurements": {"summary": "This method failed its check, against internal photoemission from one group on 12 channels and photoemission from seven groups on silicon. Between channels, a change in the insulator's conduction edge over the channel's valence edge was 0.68 eV off (root mean square), where 0.5 was allowed and predicting no change gives 0.70. A change of insulator was 0.69 eV off for electrons, against 0.64, and 0.87 for holes, against 0.92. Without silica, both were about twice as far off as predicting no change. Against internal photoemission, the conduction edges of insulators other than silica lay 0.5 eV too low on silicon, on average, and 0.5 eV too high on germanium. Barriers for holes were 0.7 eV too high on average, and Al₂O₃'s and HfO₂'s on silicon 0.9 to 2.3 eV too high. Nine of the alloy channels weren't compared, SiGe among them. The channel's gap, which the barrier for electrons subtracts, is unchecked, as are the density, the permittivity and the bonds.", "properties": {}}, "known_limit": "Where our DFT code holds a lanthanide's 4f shell in the core, it uses pslibrary's PAW files with an added f projector. That projector was set by agreement with VASP, so a repeat in VASP isn't wholly independent.", "caveats": ["The potential feels no long-range field, and it sets where the ions near the interface end up, and so the interface's dipole. Melting eight pairs again in r²SCAN moved their mean barriers by up to 0.7 eV, and the standard errors leave that out.", "A stack has a gap if r²SCAN gives it over 0.3 eV at its one k-point. The others are averaged in, and the mean is unsound if they are the majority.", "The learned potential treated Dy as Y. DFT has Dy with its 4f shell in the core, so the edges leave out any 4f levels.", "By our own rule, a cell is partly crystallised if its cations' strongest Bragg peak is over half a perfect crystal's. Glassy ones have 0.15 to 0.4 of it, and some lie between.", "The hybrid's gaps of these glasses can miss those of real films by about 2 eV either way. Silica's is 9.9 eV against a measured 8.9 (Afanas'ev and Stesmans, 2000)."], "this_stack": {"electron_barrier_ev": 1.395, "hole_barrier_ev": 1.121, "r2scan_gap_at_one_k_point_ev": 0.041}, "mean_of_all_stacks": {"electron_barrier_ev": 0.892, "hole_barrier_ev": 1.624, "percent_with_a_gap": 80.0}, "partly_crystallised": false, "strongest_bragg_peak_of_the_cations": 0.188, "mean_atom_of_the_channel_faces": {"bonds_to_insulator_anions": 1.75, "bonds_to_insulator_cations": 0.0, "bonds_along_the_face": 0.25, "share_with_under_four_bonds": 0.0}, "largest_force_left_ev_angstrom": 0.031, "quench_ps": 14.7, "structure_from_learned_potential": {"lattice_angstrom": [[11.361, 0.0, 0.0], [0.0, 11.361, 0.0], [0.0, 0.0, 33.751]], "sites_fractional": [["Ge", 0.0196, 0.0218, 0.4163], ["Ge", 0.2097, 0.2415, 0.4182], ["Ge", 0.0184, 0.5142, 0.43], ["Ge", 0.2173, 0.7247, 0.4247], ["Ge", 0.5357, 0.0339, 0.426], ["Ge", 0.6976, 0.1933, 0.419], ["Ge", 0.5147, 0.5334, 0.4267], ["Ge", 0.7359, 0.7348, 0.4173], ["Ge", 0.1124, 0.3849, 0.3769], ["Ge", 0.3711, 0.125, 0.3848], ["Ge", 0.1298, 0.873, 0.378], ["Ge", 0.365, 0.6228, 0.3817], ["Ge", 0.6168, 0.3733, 0.3851], ["Ge", 0.8629, 0.1198, 0.3776], ["Ge", 0.6187, 0.8804, 0.3801], ["Ge", 0.8772, 0.6124, 0.381], ["Ge", 0.992, 0.2502, 0.3371], ["Ge", 0.2548, 0.0001, 0.3378], ["Ge", 0.997, 0.7474, 0.3383], ["Ge", 0.2495, 0.4988, 0.3369], ["Ge", 0.494, 0.2509, 0.3398], ["Ge", 0.7457, 0.9939, 0.3356], ["Ge", 0.4933, 0.7492, 0.339], ["Ge", 0.7467, 0.4929, 0.3391], ["Ge", 0.125, 0.125, 0.2945], ["Ge", 0.375, 0.375, 0.2945], ["Ge", 0.125, 0.625, 0.2945], ["Ge", 0.375, 0.875, 0.2945], ["Ge", 0.625, 0.125, 0.2945], ["Ge", 0.875, 0.375, 0.2945], ["Ge", 0.625, 0.625, 0.2945], ["Ge", 0.875, 0.875, 0.2945], ["Ge", 0.0, 0.0, 0.2525], ["Ge", 0.25, 0.25, 0.2525], ["Ge", 0.0, 0.5, 0.2525], ["Ge", 0.25, 0.75, 0.2525], ["Ge", 0.5, 0.0, 0.2525], ["Ge", 0.75, 0.25, 0.2525], ["Ge", 0.5, 0.5, 0.2525], ["Ge", 0.75, 0.75, 0.2525], ["Ge", 0.125, 0.375, 0.2104], ["Ge", 0.375, 0.125, 0.2104], ["Ge", 0.125, 0.875, 0.2104], ["Ge", 0.375, 0.625, 0.2104], ["Ge", 0.625, 0.375, 0.2104], ["Ge", 0.875, 0.125, 0.2104], ["Ge", 0.625, 0.875, 0.2104], ["Ge", 0.875, 0.625, 0.2104], ["Ge", 0.0, 0.25, 0.1683], ["Ge", 0.25, 0.0, 0.1683], ["Ge", 0.0, 0.75, 0.1683], ["Ge", 0.25, 0.5, 0.1683], ["Ge", 0.5, 0.25, 0.1683], ["Ge", 0.75, 0.0, 0.1683], ["Ge", 0.5, 0.75, 0.1683], ["Ge", 0.75, 0.5, 0.1683], ["Ge", 0.125, 0.125, 0.1262], ["Ge", 0.375, 0.375, 0.1262], ["Ge", 0.125, 0.625, 0.1262], ["Ge", 0.375, 0.875, 0.1262], ["Ge", 0.625, 0.125, 0.1262], ["Ge", 0.875, 0.375, 0.1262], ["Ge", 0.625, 0.625, 0.1262], ["Ge", 0.875, 0.875, 0.1262], ["Ge", 0.0045, 0.0022, 0.0822], ["Ge", 0.2509, 0.248, 0.0835], ["Ge", 0.9975, 0.5063, 0.0858], ["Ge", 0.2476, 0.754, 0.0825], ["Ge", 0.5007, 0.0081, 0.0832], ["Ge", 0.7474, 0.2506, 0.0831], ["Ge", 0.5011, 0.5083, 0.0832], ["Ge", 0.7423, 0.7583, 0.0822], ["Ge", 0.1322, 0.389, 0.0469], ["Ge", 0.381, 0.1325, 0.0385], ["Ge", 0.1337, 0.8828, 0.0366], ["Ge", 0.3895, 0.6484, 0.0403], ["Ge", 0.6351, 0.3916, 0.0417], ["Ge", 0.8846, 0.1367, 0.0416], ["Ge", 0.6349, 0.9059, 0.0379], ["Ge", 0.8722, 0.6284, 0.0443], ["Ge", 0.9907, 0.2927, 0.0047], ["Ge", 0.3084, 0.9665, 0.996], ["Ge", 0.9732, 0.7711, 0.0018], ["Ge", 0.2703, 0.5013, 0.0063], ["Ge", 0.4855, 0.297, 0.0008], ["Ge", 0.7993, 0.0046, 0.9907], ["Ge", 0.4865, 0.8067, 0.9964], ["Ge", 0.7824, 0.4894, 0.9958], ["N", 0.8906, 0.0043, 0.6675], ["N", 0.0917, 0.1508, 0.4407], ["O", 0.8571, 0.6068, 0.8669], ["O", 0.4801, 0.2952, 0.6618], ["Zn", 0.1834, 0.4866, 0.7083], ["Zn", 0.4811, 0.6831, 0.9062], ["Zn", 0.6555, 0.2765, 0.6806], ["O", 0.3017, 0.9118, 0.8387], ["Dy", 0.5563, 0.6419, 0.6123], ["N", 0.4771, 0.2449, 0.8505], ["Zn", 0.7368, 0.728, 0.8564], ["O", 0.2693, 0.4434, 0.5312], ["Zn", 0.2955, 0.25, 0.8452], ["Zn", 0.7876, 0.3957, 0.6099], ["Dy", 0.3103, 0.9964, 0.7764], ["Zn", 0.8196, 0.1234, 0.6377], ["O", 0.5748, 0.6884, 0.7611], ["Dy", 0.0016, 0.2525, 0.572], ["O", 0.0603, 0.8344, 0.7122], ["Zn", 0.3793, 0.3842, 0.4892], ["O", 0.3284, 0.5697, 0.7252], ["O", 0.5229, 0.9856, 0.4757], ["Zn", 0.8087, 0.8573, 0.6573], ["O", 0.9794, 0.3896, 0.8845], ["Zn", 0.6515, 0.2462, 0.854], ["O", 0.4882, 0.9501, 0.5617], ["Dy", 0.9771, 0.7717, 0.4885], ["O", 0.7894, 0.7623, 0.7986], ["O", 0.3877, 0.2078, 0.5804], ["Zn", 0.6078, 0.884, 0.9079], ["O", 0.6238, 0.291, 0.7333], ["Zn", 0.2613, 0.3094, 0.5705], ["Zn", 0.0749, 0.0663, 0.8385], ["N", 0.7274, 0.2585, 0.6317], ["O", 0.1522, 0.2324, 0.5319], ["O", 0.4516, 0.0331, 0.6472], ["N", 0.0786, 0.6924, 0.8022], ["N", 0.0689, 0.555, 0.6731], ["Dy", 0.9429, 0.5466, 0.9203], ["Dy", 0.4504, 0.4175, 0.7123], ["N", 0.5603, 0.77, 0.9515], ["Zn", 0.2069, 0.9217, 0.6975], ["O", 0.7986, 0.9983, 0.7572], ["O", 0.3652, 0.3902, 0.9844], ["O", 0.2054, 0.9978, 0.6461], ["O", 0.297, 0.7895, 0.4625], ["Dy", 0.6544, 0.8825, 0.7659], ["O", 0.2033, 0.5466, 0.9623], ["Dy", 0.7462, 0.5878, 0.7762], ["Zn", 0.9536, 0.8057, 0.811], ["Zn", 0.2596, 0.5907, 0.5545], ["O", 0.4631, 0.5029, 0.9029], ["Zn", 0.9468, 0.2533, 0.4662], ["Dy", 0.3403, 0.1633, 0.6744], ["Dy", 0.7771, 0.0879, 0.5269], ["O", 0.425, 0.3814, 0.7766], ["O", 0.0532, 0.8822, 0.5352], ["O", 0.5073, 0.9935, 0.7925], ["O", 0.1187, 0.8553, 0.899], ["Zn", 0.7365, 0.7374, 0.9519], ["O", 0.2612, 0.3309, 0.7027], ["O", 0.6385, 0.5131, 0.8238], ["O", 0.1433, 0.3194, 0.6118], ["Zn", 0.7853, 0.4539, 0.8525], ["O", 0.4684, 0.5223, 0.4763], ["N", 0.7246, 0.1925, 0.808], ["Dy", 0.2187, 0.7346, 0.8487], ["N", 0.7922, 0.4786, 0.7214], ["Zn", 0.8256, 0.0623, 0.8122], ["O", 0.7609, 0.213, 0.4675], ["O", 0.5026, 0.4808, 0.5803], ["O", 0.4816, 0.991, 0.897], ["Zn", 0.2943, 0.9137, 0.9021], ["Dy", 0.4476, 0.17, 0.9118], ["O", 0.5508, 0.2768, 0.9537], ["Zn", 0.6358, 0.3069, 0.5008], ["O", 0.2933, 0.9976, 0.5197], ["N", 0.9793, 0.4235, 0.4743], ["Zn", 0.2902, 0.5084, 0.7805], ["O", 0.7807, 0.901, 0.5408], ["O", 0.7962, 0.7763, 0.4634], ["O", 0.0267, 0.1123, 0.8937], ["O", 0.8077, 0.0756, 0.9437], ["O", 0.2965, 0.834, 0.7378], ["N", 0.5638, 0.7675, 0.8592], ["N", 0.8626, 0.8621, 0.9775], ["O", 0.6231, 0.642, 0.4361], ["Zn", 0.1589, 0.1464, 0.9284], ["N", 0.7386, 0.5617, 0.95], ["Zn", 0.6188, 0.45, 0.9256], ["Dy", 0.4465, 0.1139, 0.5263], ["Dy", 0.1177, 0.0509, 0.5048], ["O", 0.2477, 0.3436, 0.4554], ["Zn", 0.6314, 0.8648, 0.5689], ["Dy", 0.5285, 0.1962, 0.7808], ["O", 0.0488, 0.2153, 0.9642], ["O", 0.1368, 0.4377, 0.7694], ["O", 0.2542, 0.4162, 0.8445], ["O", 0.1269, 0.5877, 0.8859], ["O", 0.7717, 0.8354, 0.9013], ["N", 0.0035, 0.8105, 0.6143], ["Dy", 0.4491, 0.7225, 0.7086], ["Zn", 0.7216, 0.573, 0.679], ["O", 0.6713, 0.8282, 0.6233], ["O", 0.1064, 0.5936, 0.5828], ["O", 0.9136, 0.4254, 0.5736], ["N", 0.0943, 0.6464, 0.4487], ["Zn", 0.8654, 0.4836, 0.5159], ["O", 0.8445, 0.6989, 0.6708], ["Zn", 0.1295, 0.7766, 0.577], ["N", 0.5717, 0.7173, 0.5406], ["O", 0.975, 0.2117, 0.744], ["Dy", 0.2672, 0.4517, 0.9091], ["O", 0.1631, 0.0551, 0.7328], ["O", 0.8965, 0.0891, 0.5845], ["Zn", 0.1346, 0.3818, 0.4986], ["O", 0.6295, 0.1903, 0.5477], ["O", 0.725, 0.3432, 0.8935], ["Zn", 0.5637, 0.9165, 0.6568], ["O", 0.5469, 0.5717, 0.6777], ["O", 0.7011, 0.4499, 0.516], ["Zn", 0.5111, 0.6891, 0.8127], ["Dy", 0.41, 0.8331, 0.5112], ["Dy", 0.4656, 0.4469, 0.8372], ["O", 0.2747, 0.2526, 0.9068], ["O", 0.3582, 0.6184, 0.8191], ["Zn", 0.9356, 0.51, 0.7005], ["Dy", 0.0496, 0.4949, 0.8278], ["Dy", 0.5423, 0.3002, 0.5986], ["O", 0.873, 0.4434, 0.802], ["N", 0.9447, 0.9617, 0.8335], ["Zn", 0.5674, 0.5491, 0.5282], ["Zn", 0.7203, 0.7331, 0.5136], ["O", 0.3821, 0.1427, 0.7394], ["O", 0.201, 0.1481, 0.8123], ["Zn", 0.1645, 0.7075, 0.9321], ["O", 0.2943, 0.7548, 0.562], ["N", 0.8938, 0.3878, 0.975], ["Dy", 0.164, 0.2467, 0.7532], ["O", 0.2815, 0.0298, 0.9468], ["O", 0.4278, 0.7749, 0.6426], ["O", 0.9908, 0.9473, 0.4612], ["Dy", 0.8149, 0.3046, 0.7602], ["O", 0.5858, 0.8659, 0.7087], ["Dy", 0.9625, 0.0191, 0.7283], ["Dy", 0.8976, 0.2477, 0.9183], ["Dy", 0.941, 0.9322, 0.904], ["Zn", 0.0187, 0.7235, 0.6705], ["Zn", 0.4791, 0.9163, 0.8435], ["Zn", 0.1434, 0.7511, 0.7551], ["Zn", 0.1143, 0.4748, 0.6259], ["Dy", 0.9099, 0.6305, 0.5955], ["O", 0.9446, 0.164, 0.5145], ["Zn", 0.9206, 0.9143, 0.5748], ["O", 0.8766, 0.657, 0.5318], ["O", 0.4837, 0.2566, 0.4838], ["O", 0.7369, 0.554, 0.6177], ["O", 0.32, 0.7417, 0.9095], ["Dy", 0.3532, 0.9175, 0.6074], ["O", 0.0143, 0.6912, 0.9589], ["Zn", 0.0377, 0.9636, 0.6408]]}, "structure_after_r2scan": {"lattice_angstrom": [[11.361, 0.0, 0.0], [0.0, 11.361, 0.0], [0.0, 0.0, 33.751]], "sites_fractional": [["Ge", 0.0206, 0.0158, 0.4163], ["Ge", 0.2121, 0.2345, 0.4184], ["Ge", 0.0227, 0.5065, 0.43], ["Ge", 0.2186, 0.7197, 0.4245], ["Ge", 0.539, 0.0298, 0.4262], ["Ge", 0.6989, 0.188, 0.4199], ["Ge", 0.515, 0.5273, 0.426], ["Ge", 0.7369, 0.7298, 0.4172], ["Ge", 0.1151, 0.3797, 0.3763], ["Ge", 0.3743, 0.1211, 0.3841], ["Ge", 0.1303, 0.8688, 0.3773], ["Ge", 0.3658, 0.6194, 0.3808], ["Ge", 0.6202, 0.3687, 0.385], ["Ge", 0.8641, 0.1176, 0.3776], ["Ge", 0.6203, 0.8771, 0.3796], ["Ge", 0.8795, 0.6089, 0.3804], ["Ge", 0.9915, 0.2481, 0.3373], ["Ge", 0.254, 0.999, 0.3381], ["Ge", 0.9967, 0.7457, 0.3379], ["Ge", 0.2485, 0.4975, 0.3363], ["Ge", 0.495, 0.2497, 0.3395], ["Ge", 0.7455, 0.9931, 0.3354], ["Ge", 0.4938, 0.7476, 0.339], ["Ge", 0.7463, 0.4917, 0.3392], ["Ge", 0.125, 0.125, 0.2945], ["Ge", 0.375, 0.375, 0.2945], ["Ge", 0.125, 0.625, 0.2945], ["Ge", 0.375, 0.875, 0.2945], ["Ge", 0.625, 0.125, 0.2945], ["Ge", 0.875, 0.375, 0.2945], ["Ge", 0.625, 0.625, 0.2945], ["Ge", 0.875, 0.875, 0.2945], ["Ge", 0.0, 0.0, 0.2525], ["Ge", 0.25, 0.25, 0.2525], ["Ge", 0.0, 0.5, 0.2525], ["Ge", 0.25, 0.75, 0.2525], ["Ge", 0.5, 0.0, 0.2525], ["Ge", 0.75, 0.25, 0.2525], ["Ge", 0.5, 0.5, 0.2525], ["Ge", 0.75, 0.75, 0.2525], ["Ge", 0.125, 0.375, 0.2104], ["Ge", 0.375, 0.125, 0.2104], ["Ge", 0.125, 0.875, 0.2104], ["Ge", 0.375, 0.625, 0.2104], ["Ge", 0.625, 0.375, 0.2104], ["Ge", 0.875, 0.125, 0.2104], ["Ge", 0.625, 0.875, 0.2104], ["Ge", 0.875, 0.625, 0.2104], ["Ge", 0.0, 0.25, 0.1683], ["Ge", 0.25, 0.0, 0.1683], ["Ge", 0.0, 0.75, 0.1683], ["Ge", 0.25, 0.5, 0.1683], ["Ge", 0.5, 0.25, 0.1683], ["Ge", 0.75, 0.0, 0.1683], ["Ge", 0.5, 0.75, 0.1683], ["Ge", 0.75, 0.5, 0.1683], ["Ge", 0.125, 0.125, 0.1262], ["Ge", 0.375, 0.375, 0.1262], ["Ge", 0.125, 0.625, 0.1262], ["Ge", 0.375, 0.875, 0.1262], ["Ge", 0.625, 0.125, 0.1262], ["Ge", 0.875, 0.375, 0.1262], ["Ge", 0.625, 0.625, 0.1262], ["Ge", 0.875, 0.875, 0.1262], ["Ge", 0.0054, 0.9981, 0.0825], ["Ge", 0.2532, 0.2445, 0.084], ["Ge", 0.0001, 0.5016, 0.0862], ["Ge", 0.2494, 0.7501, 0.0827], ["Ge", 0.5033, 0.0048, 0.0834], ["Ge", 0.748, 0.2482, 0.0834], ["Ge", 0.5021, 0.5059, 0.0832], ["Ge", 0.7455, 0.7539, 0.0821], ["Ge", 0.1306, 0.3798, 0.0469], ["Ge", 0.381, 0.1269, 0.0387], ["Ge", 0.1318, 0.875, 0.0367], ["Ge", 0.3873, 0.6407, 0.0398], ["Ge", 0.6343, 0.3863, 0.0416], ["Ge", 0.8813, 0.1287, 0.0422], ["Ge", 0.6338, 0.8961, 0.0381], ["Ge", 0.8726, 0.619, 0.044], ["Ge", 0.9904, 0.28, 0.0048], ["Ge", 0.3084, 0.958, 0.9975], ["Ge", 0.9736, 0.7605, 0.0015], ["Ge", 0.2672, 0.492, 0.0064], ["Ge", 0.4841, 0.2899, 0.0008], ["Ge", 0.7971, 0.9929, 0.9911], ["Ge", 0.4848, 0.7964, 0.9964], ["Ge", 0.7838, 0.4783, 0.9953], ["N", 0.8979, 0.9846, 0.667], ["N", 0.0949, 0.1431, 0.4399], ["O", 0.8625, 0.5871, 0.8673], ["O", 0.4847, 0.2735, 0.663], ["Zn", 0.1898, 0.4649, 0.7093], ["Zn", 0.4854, 0.6606, 0.9074], ["Zn", 0.6605, 0.2561, 0.6813], ["O", 0.306, 0.8878, 0.8374], ["Dy", 0.5619, 0.6233, 0.6123], ["N", 0.4818, 0.2228, 0.852], ["Zn", 0.7441, 0.7114, 0.8575], ["O", 0.2743, 0.4315, 0.5307], ["Zn", 0.2974, 0.2289, 0.8465], ["Zn", 0.793, 0.3764, 0.6095], ["Dy", 0.3161, 0.9739, 0.7767], ["Zn", 0.8253, 0.1052, 0.6379], ["O", 0.5824, 0.6666, 0.7618], ["Dy", 0.0053, 0.2386, 0.5717], ["O", 0.0663, 0.814, 0.7121], ["Zn", 0.3849, 0.3726, 0.4892], ["O", 0.3352, 0.5477, 0.7265], ["O", 0.5267, 0.9767, 0.4749], ["Zn", 0.8181, 0.836, 0.6554], ["O", 0.9877, 0.372, 0.8856], ["Zn", 0.6567, 0.221, 0.8554], ["O", 0.4898, 0.9387, 0.5613], ["Dy", 0.9783, 0.7622, 0.4887], ["O", 0.7944, 0.7407, 0.7999], ["O", 0.3913, 0.1926, 0.5806], ["Zn", 0.6078, 0.8652, 0.9074], ["O", 0.629, 0.271, 0.7344], ["Zn", 0.2666, 0.296, 0.5698], ["Zn", 0.0823, 0.0429, 0.8396], ["N", 0.7311, 0.2399, 0.6319], ["O", 0.1565, 0.22, 0.531], ["O", 0.461, 0.0125, 0.6478], ["N", 0.0847, 0.6706, 0.802], ["N", 0.079, 0.5378, 0.6735], ["Dy", 0.9495, 0.5303, 0.9205], ["Dy", 0.4555, 0.3948, 0.7137], ["N", 0.5615, 0.7538, 0.9522], ["Zn", 0.213, 0.9007, 0.6981], ["O", 0.8091, 0.9716, 0.7592], ["O", 0.3638, 0.3827, 0.9841], ["O", 0.2144, 0.9784, 0.6467], ["O", 0.3, 0.7823, 0.4618], ["Dy", 0.6592, 0.8606, 0.7671], ["O", 0.1956, 0.5319, 0.9624], ["Dy", 0.7519, 0.5666, 0.7768], ["Zn", 0.9599, 0.7828, 0.8112], ["Zn", 0.2671, 0.5783, 0.5547], ["O", 0.4653, 0.4835, 0.9038], ["Zn", 0.9482, 0.2451, 0.4666], ["Dy", 0.3471, 0.1408, 0.6761], ["Dy", 0.781, 0.0759, 0.528], ["O", 0.4292, 0.3573, 0.7778], ["O", 0.0574, 0.8718, 0.5349], ["O", 0.5132, 0.9727, 0.7927], ["O", 0.1273, 0.8401, 0.8988], ["Zn", 0.7396, 0.7234, 0.9524], ["O", 0.2675, 0.3084, 0.7036], ["O", 0.6402, 0.4932, 0.8236], ["O", 0.1466, 0.3058, 0.6105], ["Zn", 0.7862, 0.4362, 0.8535], ["O", 0.4688, 0.5142, 0.4753], ["N", 0.7307, 0.1694, 0.8089], ["Dy", 0.2264, 0.7124, 0.8486], ["N", 0.8007, 0.4593, 0.7213], ["Zn", 0.8331, 0.0393, 0.8135], ["O", 0.7646, 0.2015, 0.4678], ["O", 0.5066, 0.4638, 0.5795], ["O", 0.4761, 0.9691, 0.8973], ["Zn", 0.3021, 0.8946, 0.9027], ["Dy", 0.4485, 0.1508, 0.9131], ["O", 0.5499, 0.2657, 0.9539], ["Zn", 0.6393, 0.2963, 0.5017], ["O", 0.2979, 0.9871, 0.5167], ["N", 0.9841, 0.4144, 0.4736], ["Zn", 0.2955, 0.4871, 0.7815], ["O", 0.7833, 0.8882, 0.5404], ["O", 0.7978, 0.7658, 0.4634], ["O", 0.0293, 0.0938, 0.8943], ["O", 0.8106, 0.0618, 0.9442], ["O", 0.3032, 0.8118, 0.7378], ["N", 0.5697, 0.7473, 0.8604], ["N", 0.8559, 0.8476, 0.9795], ["O", 0.6186, 0.6409, 0.4331], ["Zn", 0.1605, 0.1291, 0.9298], ["N", 0.7399, 0.5484, 0.949], ["Zn", 0.622, 0.4292, 0.9266], ["Dy", 0.4489, 0.1026, 0.5263], ["Dy", 0.1211, 0.0397, 0.5042], ["O", 0.2514, 0.3364, 0.455], ["Zn", 0.6332, 0.8515, 0.5693], ["Dy", 0.532, 0.1757, 0.7818], ["O", 0.0489, 0.1999, 0.9649], ["O", 0.142, 0.4153, 0.7705], ["O", 0.258, 0.3959, 0.8458], ["O", 0.1305, 0.5699, 0.8861], ["O", 0.7748, 0.8211, 0.902], ["N", 0.0065, 0.7946, 0.6139], ["Dy", 0.4564, 0.6997, 0.7091], ["Zn", 0.7273, 0.5506, 0.6784], ["O", 0.6772, 0.8076, 0.6227], ["O", 0.1119, 0.5804, 0.5821], ["O", 0.9161, 0.4103, 0.5719], ["N", 0.0956, 0.6404, 0.4477], ["Zn", 0.8692, 0.4733, 0.5152], ["O", 0.8529, 0.6746, 0.6672], ["Zn", 0.1319, 0.7616, 0.5758], ["N", 0.5741, 0.7041, 0.541], ["O", 0.9802, 0.1895, 0.7453], ["Dy", 0.2694, 0.434, 0.9102], ["O", 0.1694, 0.034, 0.7334], ["O", 0.899, 0.0753, 0.584], ["Zn", 0.1387, 0.3708, 0.4987], ["O", 0.6332, 0.1805, 0.5479], ["O", 0.7295, 0.3238, 0.8941], ["Zn", 0.5726, 0.8952, 0.6578], ["O", 0.5522, 0.5493, 0.6779], ["O", 0.7048, 0.4434, 0.5112], ["Zn", 0.521, 0.6623, 0.8143], ["Dy", 0.4129, 0.8222, 0.5113], ["Dy", 0.4683, 0.4234, 0.8386], ["O", 0.2773, 0.2349, 0.9081], ["O", 0.3653, 0.5959, 0.8202], ["Zn", 0.9438, 0.4915, 0.6997], ["Dy", 0.0545, 0.4736, 0.8287], ["Dy", 0.5449, 0.2842, 0.5999], ["O", 0.8765, 0.4218, 0.8033], ["N", 0.9508, 0.9379, 0.8352], ["Zn", 0.5706, 0.537, 0.5277], ["Zn", 0.724, 0.722, 0.5146], ["O", 0.3892, 0.1214, 0.74], ["O", 0.2074, 0.1247, 0.8129], ["Zn", 0.1674, 0.6918, 0.9318], ["O", 0.2981, 0.7438, 0.5616], ["N", 0.8943, 0.3753, 0.9752], ["Dy", 0.1699, 0.225, 0.7542], ["O", 0.2839, 0.0146, 0.948], ["O", 0.4349, 0.7537, 0.6433], ["O", 0.9946, 0.9372, 0.4605], ["Dy", 0.8211, 0.2846, 0.761], ["O", 0.5938, 0.8428, 0.7094], ["Dy", 0.969, 0.9986, 0.7281], ["Dy", 0.9018, 0.2309, 0.9182], ["Dy", 0.9478, 0.9133, 0.9048], ["Zn", 0.0267, 0.7049, 0.6698], ["Zn", 0.4816, 0.8923, 0.843], ["Zn", 0.1515, 0.729, 0.7547], ["Zn", 0.1212, 0.4607, 0.6255], ["Dy", 0.9123, 0.6124, 0.5957], ["O", 0.9475, 0.1537, 0.5142], ["Zn", 0.9237, 0.9, 0.5748], ["O", 0.8807, 0.6457, 0.532], ["O", 0.4886, 0.2445, 0.4829], ["O", 0.7394, 0.534, 0.6167], ["O", 0.3248, 0.7208, 0.9099], ["Dy", 0.3612, 0.8974, 0.609], ["O", 0.0118, 0.6882, 0.9565], ["Zn", 0.0468, 0.9453, 0.641]]}, "definitions": "The barrier for holes is the channel's valence edge less the insulator's, and that for electrons is the insulator's conduction edge less the channel's. By our own rule, the glass's valence edge passes over one filled level for every 20 anions, which in oxides usually puts it 0.2 to 0.7 eV under the highest, and with nitrogen can put it further. Its conduction edge passes over up to as many empty levels that are spread over fewer than ten atoms.", "run_times": ["r²SCAN and HSE06 on the channel's crystal in our DFT code (8 atoms): 44 s on 16 vCPUs (Intel Xeon).", "melt, quench and vibrations of the glass with PET-MAD, 6 runs (115 atoms): 954 to 3,146 s each on 4 vCPUs (AMD EPYC, Intel Xeon).", "r²SCAN relaxation of the glass in our DFT code, 6 runs (115 atoms): 404 to 1,862 s each on 16 vCPUs (Intel Xeon).", "levels of the glass in our DFT code, once with HSE06 and twice with dielectric-dependent PBE0, 6 runs (115 atoms): 347 to 795 s each on 16 vCPUs (AMD EPYC, Intel Xeon).", "melt and quench of the insulator on the channel with PET-MAD, 10 runs (249 atoms): 669 to 1,585 s each on 16 vCPUs (AMD EPYC, Intel Xeon).", "r²SCAN relaxation of the stack in our DFT code, 10 runs (249 atoms): 342 to 769 s each on 16 vCPUs (AMD EPYC, Intel Xeon)."]}